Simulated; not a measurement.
{"material": "amorphous SiO₂/largely crystalline HfO₂ with an oxide layer of 75% Nb and 25% Th", "family": "dipole layers between amorphous silica and largely crystalline hafnia", "design": {"dopant": "Nb", "codopant": "Th", "share": 25}, "added_cations_1e14_per_cm2": {"Nb": 5.44, "Th": 1.81}, "method": "Learned potentials made this structure. NEP89 quenched the two films, and PET-MAD relaxed them, and then, with every mass set to 25 u, melted the middle of the stack at 5000 K, held it at 3200 K for 4.5 ps, cooled it to 1400 K in 9 ps and then to 100 K, and relaxed it. r²SCAN at 500 eV (PAW, Γ point, dipole correction) then relaxed it for up to 12 steps, towards 0.12 eV/Å. Atoms tagged 0 stayed where the potentials put them, and those tagged 2 moved as one body. The undoped stacks' and crystalline oxides' values were calculated beforehand in the DFT code, with the same PAW files. A threshold shift is the vacuum step of a blank, which is the same stack with a layer of HfO₂, less this stack's.", "check_against_measurements": "This method missed its check: for six elements, differences between mean shifts were 0.32 V off, where 0.25 was allowed and predicting no change gives 0.44. That supports a large change's direction, and not its size. The other quantities are unchecked. No measured shift was compared for Nb. No measured shift was compared for Th.", "limits": "There is no silicon channel, gate metal or fixed charge, and the layer was put at the interface by hand. The potentials have no explicit long-range electrostatics. PET-MAD's energies favour large dipoles more than r²SCAN's do, so it probably exaggerates differences between layers. The slab's free faces can set its gap. The melt's height is fixed by an assumed volume for each oxide, which the added thickness mostly repeats.", "note": "This is one small glass. Its step scatters from glass to glass by 0.6 to 1.2 V, depending on the layer, so only the mean of many is a prediction. A state's shares are as the DFT code divides it among the atoms, and another division would give other shares.", "zero_of_the_shifts": "The blank only adds HfO₂ to HfO₂, which should shift nothing, yet its vacuum step lies 0.26 ± 0.05 V from that of the stack with no layer, for an unknown cause. So the zero of these shifts is unsure by about that much, and those from the blank were mostly more negative than the measured ones. This layer's mean shift is negative from the blank and positive from the stack with no layer, so the calculation doesn't show which way it moves a threshold.", "threshold_shift_of_all_cells_V": {"mean": -0.131, "standard_error": 0.058, "cells": 126, "mean_from_the_stack_with_no_layer": 0.15}, "r2SCAN": {"vacuum_step_hafnia_less_silica_eV": -1.183, "slab_gap_eV": 3.196, "highest_filled_state_shares": {"Si": 0.0, "O": 0.93, "Hf": 0.05, "Th": 0.0, "Nb": 0.01}, "lowest_empty_state_shares": {"Si": 0.0, "O": 0.32, "Hf": 0.05, "Th": 0.01, "Nb": 0.62}, "threshold_shift_V": -0.343, "largest_force_left_eV_per_angstrom": 0.092, "dopants": {"Nb": {"effective_coordination_number": 4.15, "oxygen_bond_angstrom": 1.882, "share_of_its_oxygens_on_Si": 0.29, "share_of_its_oxygens_on_Hf": 0.38}, "Th": {"effective_coordination_number": 6.15, "oxygen_bond_angstrom": 2.354, "share_of_its_oxygens_on_Si": 0.21, "share_of_its_oxygens_on_Hf": 0.5}}, "Si_O_Si_bridges": 42, "oxygens_on_one_Si": 13, "O_O_bonds": 0}, "structure_from_the_learned_potentials": {"cell_angstrom": [10.5, 10.5, 30.0], "elements": "Si Si O O Si O Si O Si Si O O O O O O Si O O Si O O Si O O O O O Si O O O O Si O O Si Si O O Si O Si Si O O Si Si O O O O O O Si O O O O O O O Si O O Si O Si Si O O Si O O O Hf Hf O Hf Hf O Hf Hf O O O O O O Hf O O O O O O O O O Hf Hf O O O Hf Hf O O O Hf O O O O Hf O Hf O O Hf Hf O Hf Hf Hf Hf O O O O O Hf O Hf O O O O O Hf O O O Hf O O Th O O O Nb O O O O Nb Nb Nb O Nb O O Nb O O Th O O O O O", "tags": "101011110001111000100001101100000001100111100011101010011100011000010001112212221112122122111221222121121112122221211122121121211122221121211122111111111111111111111111111", "positions_angstrom": [[1.73, 5.644, 13.156], [3.743, 7.962, 6.28], [7.618, 6.609, 13.168], [6.683, 7.696, 8.175], [9.929, 5.02, 10.986], [1.237, 7.924, 9.569], [6.631, 9.792, 13.801], [2.715, 5.635, 9.356], [7.82, 4.75, 7.334], [2.595, 2.684, 7.61], [5.491, 1.182, 6.447], [6.518, 9.78, 10.142], [5.8, 5.024, 12.501], [3.126, 1.215, 13.602], [2.982, 8.047, 15.887], [7.615, 5.301, 8.852], [2.109, 6.927, 8.59], [10.08, 1.79, 8.446], [6.516, 6.641, 10.657], [6.416, 6.373, 9.06], [4.412, 10.348, 8.409], [3.906, 3.559, 7.929], [4.159, 0.345, 6.872], [5.321, 0.056, 13.215], [9.37, 0.907, 16.456], [9.396, 4.462, 7.17], [4.822, 2.716, 12.612], [7.396, 9.137, 12.535], [6.806, 7.455, 6.564], [1.114, 6.364, 7.458], [6.284, 1.548, 8.943], [2.072, 2.208, 9.046], [2.573, 7.153, 5.428], [4.028, 4.717, 9.05], [5.128, 5.672, 8.397], [10.456, 3.819, 10.029], [10.084, 7.896, 9.663], [6.64, 1.864, 7.378], [7.368, 5.939, 6.308], [3.123, 4.915, 12.646], [7.848, 9.711, 11.093], [0.512, 5.167, 12.19], [2.156, 8.982, 19.822], [9.496, 8.738, 6.636], [3.752, 9.564, 5.98], [1.523, 3.654, 6.936], [4.384, 1.154, 12.504], [0.546, 2.346, 9.632], [4.45, 4.104, 10.467], [0.493, 5.216, 5.24], [8.39, 4.786, 11.529], [6.892, 3.44, 7.101], [0.096, 8.736, 15.758], [9.544, 8.254, 8.197], [1.056, 6.641, 5.866], [9.593, 4.054, 16.228], [9.815, 6.391, 10.153], [0.612, 1.513, 11.005], [3.296, 7.754, 7.845], [2.926, 1.389, 6.719], [8.011, 1.134, 6.98], [9.167, 8.876, 10.593], [4.476, 4.207, 12.081], [10.473, 7.84, 5.683], [5.292, 7.533, 5.948], [9.605, 1.288, 6.952], [10.063, 10.273, 6.57], [5.393, 0.356, 9.63], [0.107, 3.94, 6.232], [7.954, 8.522, 6.094], [10.096, 2.412, 5.844], [7.118, 5.741, 11.892], [3.256, 2.086, 20.465], [8.77, 9.168, 20.937], [1.942, 4.035, 22.942], [8.662, 0.534, 24.324], [6.765, 2.244, 19.23], [4.661, 7.54, 22.749], [3.415, 0.536, 24.334], [6.076, 2.286, 23.224], [7.467, 0.41, 14.59], [4.602, 7.498, 20.602], [1.916, 1.957, 18.774], [9.913, 4.039, 22.738], [2.482, 10.492, 19.18], [9.912, 0.537, 22.742], [4.711, 2.29, 24.7], [6.023, 7.543, 19.122], [4.661, 0.54, 22.746], [0.829, 5.786, 23.224], [0.795, 6.425, 16.946], [8.691, 5.827, 21.052], [8.545, 7.357, 19.103], [9.91, 7.538, 22.739], [1.942, 7.538, 22.944], [5.899, 9.269, 21.069], [9.96, 2.289, 24.698], [7.52, 9.287, 24.748], [7.519, 5.782, 24.753], [7.367, 9.253, 19.517], [6.076, 9.286, 23.226], [3.3, 9.096, 21.054], [9.372, 2.561, 13.609], [2.269, 2.287, 24.76], [9.952, 7.48, 20.598], [9.933, 0.481, 20.469], [4.464, 0.217, 16.118], [2.27, 9.287, 24.759], [0.807, 9.427, 20.948], [3.414, 7.537, 24.336], [7.191, 0.536, 22.933], [4.661, 4.044, 22.749], [1.941, 0.537, 22.946], [3.675, 5.443, 17.457], [0.829, 2.286, 23.228], [5.693, 2.267, 21.02], [5.453, 4.578, 16.956], [5.802, 5.779, 21.11], [9.961, 9.283, 24.698], [8.665, 7.533, 24.325], [9.95, 4.149, 20.661], [7.518, 2.284, 24.747], [4.37, 0.403, 20.64], [7.274, 5.746, 19.684], [0.828, 9.286, 23.227], [2.142, 5.862, 18.619], [7.192, 4.037, 22.934], [3.364, 5.892, 20.365], [8.085, 3.664, 19.896], [0.313, 2.314, 21.175], [7.188, 7.534, 22.94], [3.414, 4.036, 24.335], [9.96, 5.784, 24.695], [8.664, 4.034, 24.323], [0.068, 1.63, 18.885], [6.858, 4.723, 15.197], [4.711, 5.787, 24.71], [5.562, 0.353, 19.031], [2.268, 5.787, 24.755], [4.123, 3.974, 20.595], [0.666, 5.749, 21.152], [8.043, 0.786, 19.769], [4.713, 9.289, 24.705], [6.074, 5.784, 23.232], [2.225, 1.862, 16.771], [9.846, 9.661, 18.564], [8.037, 2.448, 15.377], [1.725, 7.298, 13.332], [6.269, 8.52, 14.796], [1.472, 5.408, 14.742], [7.121, 6.589, 14.99], [4.428, 0.786, 10.904], [10.447, 10.357, 13.357], [7.568, 5.252, 17.728], [7.393, 9.335, 17.381], [9.456, 5.515, 17.207], [1.41, 7.386, 15.284], [9.262, 9.661, 16.856], [8.685, 6.923, 15.91], [9.869, 1.186, 12.438], [5.435, 4.076, 19.045], [8.342, 0.732, 11.372], [3.528, 1.636, 15.481], [3.465, 8.13, 18.84], [4.533, 3.165, 15.733], [4.932, 8.629, 17.027], [2.31, 3.922, 19.229], [6.728, 2.692, 17.255], [1.197, 7.663, 19.405], [5.663, 6.601, 16.316], [10.387, 5.037, 18.808]]}, "structure_after_r2SCAN": {"cell_angstrom": [10.5, 10.5, 30.0], "elements": "Si Si O O Si O Si O Si Si O O O O O O Si O O Si O O Si O O O O O Si O O O O Si O O Si Si O O Si O Si Si O O Si Si O O O O O O Si O O O O O O O Si O O Si O Si Si O O Si O O O Hf Hf O Hf Hf O Hf Hf O O O O O O Hf O O O O O O O O O Hf Hf O O O Hf Hf O O O Hf O O O O Hf O Hf O O Hf Hf O Hf Hf Hf Hf O O O O O Hf O Hf O O O O O Hf O O O Hf O O Th O O O Nb O O O O Nb Nb Nb O Nb O O Nb O O Th O O O O O", "tags": "101011110001111000100001101100000001100111100011101010011100011000010001112212221112122122111221222121121112122221211122121121211122221121211122111111111111111111111111111", "positions_angstrom": [[1.823, 5.498, 13.096], [3.743, 7.962, 6.28], [7.724, 6.489, 13.142], [6.683, 7.696, 8.175], [9.962, 4.972, 10.96], [1.247, 7.92, 9.569], [6.772, 9.616, 13.783], [2.719, 5.634, 9.36], [7.82, 4.75, 7.334], [2.595, 2.684, 7.61], [5.491, 1.182, 6.447], [6.574, 9.71, 10.025], [5.854, 4.929, 12.47], [3.241, 1.052, 13.582], [3.295, 7.78, 15.879], [7.615, 5.301, 8.852], [2.109, 6.927, 8.59], [10.08, 1.79, 8.446], [6.537, 6.611, 10.663], [6.416, 6.373, 9.06], [4.412, 10.348, 8.409], [3.906, 3.559, 7.929], [4.159, 0.345, 6.872], [5.503, 0.032, 13.302], [9.6, 0.648, 16.429], [9.396, 4.462, 7.17], [4.927, 2.592, 12.542], [7.347, 8.955, 12.424], [6.806, 7.455, 6.564], [1.114, 6.364, 7.458], [6.284, 1.548, 8.943], [2.072, 2.208, 9.046], [2.573, 7.153, 5.428], [4.028, 4.717, 9.05], [5.128, 5.672, 8.397], [10.491, 3.736, 10.066], [10.1, 7.84, 9.642], [6.64, 1.864, 7.378], [7.368, 5.939, 6.308], [3.168, 4.699, 12.593], [7.848, 9.606, 11.039], [0.55, 5.171, 12.147], [2.526, 8.623, 19.75], [9.496, 8.738, 6.636], [3.752, 9.564, 5.98], [1.523, 3.654, 6.936], [4.506, 1.024, 12.509], [0.561, 2.279, 9.638], [4.503, 4.047, 10.421], [0.493, 5.216, 5.24], [8.42, 4.715, 11.469], [6.892, 3.44, 7.101], [0.44, 8.549, 15.68], [9.544, 8.254, 8.197], [1.056, 6.641, 5.866], [9.902, 3.791, 16.115], [9.859, 6.315, 10.079], [0.643, 1.332, 10.928], [3.296, 7.754, 7.845], [2.926, 1.389, 6.719], [8.011, 1.134, 6.98], [9.193, 8.792, 10.595], [4.554, 4.077, 12.033], [10.473, 7.84, 5.683], [5.292, 7.533, 5.948], [9.605, 1.288, 6.952], [10.063, 10.273, 6.57], [5.439, 0.306, 9.604], [0.107, 3.94, 6.232], [7.954, 8.522, 6.094], [10.096, 2.412, 5.844], [7.157, 5.671, 11.863], [3.656, 1.715, 20.365], [9.135, 8.758, 20.842], [2.34, 3.637, 22.824], [9.06, 0.136, 24.206], [7.128, 1.87, 19.131], [5.058, 7.142, 22.631], [3.813, 0.138, 24.216], [6.474, 1.888, 23.106], [7.761, 0.153, 14.509], [4.975, 7.125, 20.5], [2.222, 1.601, 18.765], [10.311, 3.64, 22.62], [2.816, 10.128, 19.092], [10.31, 0.139, 22.624], [5.109, 1.891, 24.582], [6.407, 7.159, 19.045], [5.059, 0.142, 22.628], [1.227, 5.388, 23.106], [1.108, 6.177, 16.913], [9.077, 5.419, 20.938], [8.935, 6.954, 18.982], [10.308, 7.139, 22.621], [2.339, 7.14, 22.826], [6.277, 8.892, 20.961], [10.357, 1.891, 24.58], [7.917, 8.889, 24.63], [7.916, 5.384, 24.635], [7.746, 8.849, 19.41], [6.474, 8.888, 23.108], [3.661, 8.73, 20.994], [9.621, 2.352, 13.534], [2.666, 1.888, 24.642], [10.32, 7.087, 20.491], [10.264, 0.09, 20.377], [4.697, -0.022, 16.064], [2.668, 8.889, 24.641], [1.17, 9.059, 20.846], [3.812, 7.138, 24.218], [7.589, 0.138, 22.814], [5.059, 3.646, 22.63], [2.339, 0.138, 22.828], [3.951, 5.024, 17.397], [1.226, 1.888, 23.11], [6.081, 1.869, 20.905], [5.75, 4.274, 16.891], [6.173, 5.387, 21.008], [10.358, 8.884, 24.58], [9.063, 7.134, 24.207], [10.344, 3.747, 20.525], [7.916, 1.886, 24.629], [4.746, 0.021, 20.536], [7.644, 5.35, 19.583], [1.225, 8.887, 23.109], [2.435, 5.468, 18.573], [7.589, 3.638, 22.816], [3.738, 5.523, 20.255], [8.465, 3.268, 19.766], [0.747, 1.915, 21.05], [7.586, 7.136, 22.822], [3.812, 3.638, 24.217], [10.358, 5.385, 24.577], [9.062, 3.635, 24.205], [0.369, 1.252, 18.8], [7.138, 4.481, 15.098], [5.109, 5.389, 24.592], [5.891, -0.066, 18.894], [2.666, 5.389, 24.637], [4.485, 3.614, 20.514], [1.057, 5.345, 21.018], [8.37, 0.399, 19.706], [5.111, 8.891, 24.587], [6.472, 5.386, 23.114], [2.516, 1.641, 16.759], [10.119, 9.301, 18.46], [8.317, 2.215, 15.315], [2.02, 7.123, 13.321], [6.444, 8.335, 14.779], [1.531, 5.222, 14.663], [7.36, 6.358, 14.983], [4.519, 0.624, 10.927], [10.505, 10.058, 13.234], [7.9, 4.919, 17.613], [7.7, 8.993, 17.29], [9.794, 5.249, 17.102], [1.703, 7.174, 15.263], [9.542, 9.385, 16.744], [8.98, 6.681, 15.827], [9.948, 0.932, 12.372], [5.791, 3.727, 18.963], [8.333, 0.615, 11.374], [3.775, 1.405, 15.439], [3.844, 7.808, 18.791], [4.85, 2.888, 15.634], [5.231, 8.435, 16.989], [2.585, 3.553, 19.235], [7.01, 2.36, 17.172], [1.577, 7.301, 19.338], [5.935, 6.334, 16.298], [10.722, 4.668, 18.677]]}, "run_times": ["melt and quench of 2 cells with the learned potential PET-MAD, 64 runs (171 atoms): 2,318 to 5,538 s each on 4 vCPUs (AMD EPYC, Intel Xeon).", "r²SCAN relaxation, 128 runs (171 atoms): 137 to 704 s each on 16 vCPUs (AMD EPYC, Intel Xeon).", "HSE06 single point, 4 runs (171 atoms): 494 to 1,164 s each on 16 vCPUs (AMD EPYC, Intel Xeon)."]}